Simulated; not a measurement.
{"formula": "MgCd2ZnO4", "space_group": "Imma", "property": "point defect", "of": {"defect": "Zn vacancy"}, "method": {"name": "HSE06 supercell at one k-point, with the atoms held where r²SCAN left them after a search in PBEsol, and corrected for its size", "program": "VASP 6.6.1, with our DFT code for the band gap and the permittivities, and pydefect 0.10.1 for the correction", "known_error": "This sort of defect wasn't checked systematically, but donors' levels deeper than 0.1 eV were 0.3 eV from measured ones on average, and anion vacancies' 0.5 eV; it binds localised holes less deeply than our study in r²SCAN, by up to 2 eV in the widest gaps."}, "notes": ["Charges from +2 to −2 were calculated, in a supercell of 96 atoms whose images lie 11.0 Å apart. There, at one mean-value k-point, away from Γ, VASP relaxed 29 defect structures with PBEsol, and then, with r²SCAN, the best at each charge that the defect held. A relaxation stops, often at its first step in the second functional, once it is predicted to gain under 4 meV more in the first or 8 meV in the second, and that gain is counted. One that runs out of steps may have up to 50 meV left. The size correction (after Kumagai and Oba) uses a static permittivity of 17.7 to 18.5 by axis.", "At a charge of 0 or above, the vacancy's holes can bond the anions around it in many ways. So further starting structures brought those anions together, or moved one towards the empty site. The most promising new structures, if any, were also relaxed in r²SCAN, and count where it finds them clearly lower. A still lower one isn't ruled out.", "Only the nearest neighbours are listed, so longer bonds may be left out.", "The remaining notes are on the crystal's structure and ground state.", "The gap of an oxide of Zn, Cd, In or tetravalent Sn in r²SCAN is often half the real one."], "caution": "Some of these results are doubtful; see the notes after them.", "structure": {"cell": {"a": 6.327, "b": 6.345, "c": 8.975}, "sites": [["Mg", "4c", 0.25, 0.25, 0.25], ["Cd", "4a", 0, 0, 0], ["Cd", "4d", 0.25, 0.25, 0.75], ["Zn", "4b", 0, 0, 0.5], ["O", "8h", 0, 0.0206, 0.2577], ["O", "8i", 0.2314, 0.25, 0.4894]], "relaxed_in": "r²SCAN", "starting_structure": "a calculated one from the Alexandria database"}, "values": {"host_band_gap_eV": 1.92, "stable_charges": [2, -2], "further_charges_may_be_stable": true, "transition_levels": [{"charges": "+2/-2", "above_valence_band_eV": 0.37, "below_conduction_band_eV": 1.56}]}, "ground_state": {"method": "r²SCAN", "program": "our DFT code", "energy_above_hull_meV_per_atom": 77, "magnetic_order": "none"}, "notes_on_the_results": {"notes": ["VASP then ran HSE06 on five of the defect's structures and on the perfect cell, with the atoms held. Those are the states that were stable in r²SCAN or might become so, and the hybrid hasn't tested any other charge. The valence-band top is the perfect cell's highest level, moved by r²SCAN's step from its k-point to the true top, and the gap of 1.9 eV is HSE06's by our DFT code.", "As the Fermi level rises through the gap, the defect's charge goes from +2 to −2. (+2/−2) lies 0.37 eV above the valence-band top and 1.56 eV below the conduction-band bottom. It takes more than one electron at once (negative U), and there the charge +1 lies at most 1.11 eV higher (as −2 with free holes), 0 lies 0.29 eV higher and −1 lies 0.03 eV higher.", "Counting from the valence-band top, the study from r²SCAN's energies, in the same gap, has (+2/−1) unsettled at 0.32 eV; (−1/−2) at 0.49 eV. That study's energy at a charge of −1 isn't plain r²SCAN's, whose self-interaction tends to spread a carrier. The trapped hole's energy is taken from its orbital, as calculated in the same structure without that carrier. Not all of that study's levels are settled.", "At a charge of −2, its 6 nearest O (at first 2.17 Å away) move about 0.2 Å outwards. At a charge of +2, one O atom nearby moves 1.7 Å, into the empty site, and then has 2 O at 1.49 Å.", "At a charge of +2, HSE06 leaves a force of 1.4 eV/Å, net of any in the perfect cell, on an atom, so that state might gain up to some tenths of an eV by relaxing. With self-interaction taken out, the study in r²SCAN traps a hole 0.49 eV from the valence-band top, at a charge of −1. Methods can differ by half an eV or more on such a carrier, even on one structure.", "The study in r²SCAN has these doubts, which the hybrid hasn't tested. With the Fermi level at the valence-band top, Cd on Zn's site and a distant vacancy of Cd together cost 0.6 eV less, so there this vacancy may turn into such a pair."]}, "run_times": {"this_property": ["Our DFT code, r²SCAN single point (16 atoms, 4×4×4 k-mesh): 14 s on 4 vCPUs (Intel Xeon Platinum 8488C).", "Our DFT code, HSE06 single point with band energies, 2 runs (16 atoms, 75 k-points): 45 s (bands at 3 k-points) and 59 s (bands at 1 k-point) on 16 vCPUs (AMD EPYC).", "Our DFT code, r²SCAN single point with band energies (16 atoms, 5×5×5 k-mesh, bands at 4 k-points): 6 s on 16 vCPUs (AMD EPYC).", "Our DFT code, r²SCAN DFPT Γ-point phonons, permittivity and Born charges with their ground state (16 atoms, 5×5×5 k-mesh, 7×7×7 k-mesh for the density and further k-points of its own for the field's response): 96 s on 16 vCPUs (AMD EPYC).", "pydefect, finite-size charge corrections, 30 runs: 1 to 3 s each on 4 vCPUs, summing to 65 s.", "Its runs, timed or not, include those on the perfect crystal, and the semilocal search for the defect's structures."]}}